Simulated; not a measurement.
{"formula": "Ag(AsF6)F", "space_group": "Pnma", "property": "relaxed structure and formation energy", "method": {"name": "r²SCAN", "program": "dft", "known_error": "On oxides and halides in our tests, it missed measured formation enthalpies by 0.07 eV per atom and volumes by 1% on average. Its competing phases and elements may have used any of our builds. Put on one zero, their energies agreed within 0.13 meV per atom in nine of ten, but about one magnetic run in fifty ended in another state."}, "notes": ["The hull is built from a list of measured and predicted phases of these elements, in the same method. Most of those were relaxed by a learned potential and then loosely by DFT, which in a few left the potential's cell as it was.", "In our tests the cohesive energies of 22 transition metals missed by 0.4 eV per atom on average, and a compound carries its elements' errors in proportion.", "A label such as F1 counts that element's sites, in the structure's order.", "The formation energy is relative to fcc Ag, black As (not its usual form) and F₂ molecules.", "r²SCAN can choose the wrong magnetic order, or give one to a crystal that really has none."], "caution": "Some of these results are doubtful; see the notes after them.", "values": {"formation_energy_eV_per_atom": -1.971, "energy_above_hull_meV_per_atom": 0, "cohesive_energy_eV_per_atom": 3.29, "band_gap_eV": 1.06, "gap_is_direct": false, "least_direct_gap_eV": 1.13, "density_g_per_cm3": 3.98, "volume_Å3_per_atom": 14.64, "magnetic_order": "antiferromagnetic", "kind_of_order_is_decided_in_this_method": true, "net_moment_μB_per_formula_unit": 0.0, "dimensions_of_bonding": 3, "is_polar": false, "nearest_neighbours_Å": {"As–F": 1.7, "Ag–F": 2.02}, "neighbours": {"Ag": "7 F (2 at 2.02 and 5 at 2.39 to 2.42 Å, the nearest two 176° apart) [AgF₇ pentagonal bipyramid]", "As": "6 F (1 at 1.70, 2 at 1.74 and 3 at 1.76 Å) [AsF₆ octahedron]", "F1, F4 and F5": "1 As at 1.74 to 1.76 Å and 1 Ag at 2.39 to 2.42 Å (As–F–Ag 106 to 148°)", "F2": "1 As at 1.70 Å", "F3": "2 Ag at 2.02 Å (143° apart)"}, "shortest_distances_of_other_pairs_Å": {"Ag–Ag": 3.83}, "lowest_mixture_of_other_formulas": [{"formula": "Ag(AsF6)2", "space_group": "P-1", "share_of_atoms": 0.833, "formation_energy_eV_per_atom": -2.079, "structure_is_by_analogy": true}, {"formula": "AgF2", "space_group": "Pbca", "share_of_atoms": 0.167, "formation_energy_eV_per_atom": -1.328, "structure_is_from": "the Materials Project"}], "energy_above_that_mixture_meV_per_atom": -17}, "measured": ["Measured at an unlisted temperature: a = 7.575 Å, b = 6.970 Å and c = 9.792 Å (Casteel et al., Journal of Solid State Chemistry, 1992; COD 1509196). The relaxed volume is 1.9% larger. In the measured cell, the relaxed fractional coordinates put every atom within 0.07 Å of its measured place.", "Measured: volume 14.36 Å³/atom (diffraction).", "Measured: volume 14.52 Å³/atom (diffraction)."], "structure": {"cell": {"a": 7.645, "b": 7.052, "c": 9.775}, "sites": [["Ag", "4c", 0.1367, 0.25, 0.2425], ["As", "4c", 0.3053, 0.25, 0.5601], ["F", "4c", 0.0134, 0.25, 0.0164], ["F", "4c", 0.1035, 0.25, 0.6334], ["F", "4c", 0.3899, 0.25, 0.1839], ["F", "8d", 0.1215, 0.5747, 0.1718], ["F", "8d", 0.2397, 0.0771, 0.4412]], "relaxed_in": "r²SCAN", "before_relaxation": {"source": "a measured one from the Crystallography Open Database", "space_group": "Pnma", "cell": {"a": 7.575, "b": 6.97, "c": 9.792}, "sites": [["Ag", "4c", 0.1324, 0.25, 0.2428], ["As", "4c", 0.3001, 0.25, 0.5616], ["F", "4c", 0.0058, 0.25, 0.0155], ["F", "4c", 0.0999, 0.25, 0.6351], ["F", "4c", 0.385, 0.25, 0.1855], ["F", "8d", 0.1253, 0.5752, 0.1708], ["F", "8d", 0.2329, 0.0781, 0.445]]}}, "notes_on_the_results": {"notes": ["DFT reaches this structure both by itself and after a learned potential has taken the relaxation's first steps. No distortion of lower symmetry was looked for, except any that an order of spins or orbitals brings, so the crystal may be unstable against one.", "Through its 7 F, Ag shares an edge with 1 As, and corners with 2 Ag and 3 As. Through its 6 F, As shares an edge with 1 Ag, and corners with 3 Ag.", "Another structure of this formula, one built by analogy with a form of CuAsF₇, in space group Imma, lies 4 meV per atom above the crystal, which counts as a tie, and its volume is about 8% larger.", "The relaxed crystal is itself among the listed phases, one from the Materials Project, and the Materials Project or the COD lists a sample in its space group.", "The band gap is indirect, from the zone-boundary point k = (0.5, 0.5, 0.5) to the zone-boundary point k = (0.5, 0, 0). The least direct gap lies at the zone-boundary point k = (0.5, 0, 0). Here k is in the reciprocal axes of the conventional cell.", "Without a U, the gap in r²SCAN of a compound with moments on an open d shell can be several times too narrow."]}, "run_times": {"relaxation_and_ground_state": ["The learned potential PET-MAD, first guess at the structure, which DFT may not use (36 atoms): 21 s on 4 vCPUs (Intel Xeon).", "r²SCAN single point, 44 runs: from 7 s (36 atoms, 72 k-points, light settings) to 53 s (72 atoms, 36 k-points, spin-polarised, light settings) on 16 vCPUs (AMD EPYC), summing to 19 min.", "r²SCAN single point (36 atoms, 36 k-points, light settings): 21 s on 4 vCPUs (AMD EPYC).", "r²SCAN relaxation, 13 runs: from 13 s (36 atoms, 72 k-points, 2 steps) to 3.3 min (72 atoms, 3×3×3 k-mesh, spin-polarised, 16 steps) on 16 vCPUs (AMD EPYC), summing to 10 min.", "r²SCAN single point (36 atoms, 72 k-points, spin-polarised, light settings): 1.7 min on 16 vCPUs (AMD EPYC).", "r²SCAN single point with band energies, 2 runs (36 atoms, 72 k-points, spin-polarised): 53 s (bands at 15 k-points) and 66 s (bands at 44 k-points) on 16 vCPUs (AMD EPYC).", "Together these used 8.8 vCPU-hours."]}}